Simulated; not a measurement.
{"formula": "Li2Sn(OH)6·2H2O", "space_group": "P2_1/c", "property": "effective masses", "method": {"name": "r²SCAN without spin–orbit coupling or phonons, as the bare bands' conductivity masses, averaged over each edge's carriers at 300 K", "program": "The DFT code and BoltzTraP2 26.3.1", "known_error": "We have no test on bands as narrow as its holes', whose masses depend strongly on the functional, and whose real carriers often hop as small polarons, while in our tests the electrons' masses of 12 semiconductors were 8% off HSE06's."}, "notes": ["A carrier's mass is the harmonic mean over directions.", "The distance to the next band is the least at one k-point, among the states within 0.1 eV of the edge.", "Coordinates of k are in the reciprocal axes of the conventional cell.", "The remaining notes are on the crystal's structure and ground state.", "The gap in r²SCAN is typically 20 to 30% too narrow, by our tests."], "structure": {"cell": {"a": 4.942, "b": 6.95, "c": 10.553, "beta": 107.89}, "sites": [["Li", "4e", 0.3853, 0.2224, 0.321], ["Sn", "2a", 0, 0, 0], ["O", "4e", 0.1906, 0.0121, 0.376], ["O", "4e", 0.1952, 0.043, 0.8555], ["O", "4e", 0.2264, 0.7518, 0.0688], ["O", "4e", 0.3182, 0.1652, 0.1322], ["H", "4e", 0.0459, 0.5263, 0.7907], ["H", "4e", 0.0944, 0.6708, 0.0974], ["H", "4e", 0.2104, 0.5944, 0.94], ["H", "4e", 0.3443, 0.2206, 0.5852], ["H", "4e", 0.3525, 0.547, 0.3625]], "relaxed_in": "r²SCAN", "starting_structure": "a calculated one from the Materials Project"}, "values": {"electron_mass_mₑ": 0.52, "electron_masses_by_direction_mₑ": {"along b": 0.51, "across that direction": 0.53}, "electron_density_of_states_mass_mₑ": 0.52, "effective_density_of_conduction_states_at_300_K_per_cm3": 9.3e+18, "conduction_bottom_at": "Γ", "distance_to_the_next_conduction_band_eV": 1.23, "hole_mass_mₑ": 15, "hole_masses_by_direction_mₑ": {"at 15° from the normal to the bc plane": 14, "along b": 15, "at 15° from c": 16}, "hole_density_of_states_mass_mₑ": 15, "effective_density_of_valence_states_at_300_K_per_cm3": 1.5e+21, "valence_top_at": "near k = (0.23, 0, −0.21)", "distance_to_the_next_valence_band_eV": 0.0}, "ground_state": {"method": "r²SCAN", "program": "dft", "energy_above_hull_meV_per_atom": 0, "magnetic_order": "none"}, "run_times": {"this_property": ["r²SCAN single point with band energies, 5 runs (42 atoms, 30 k-points): from 8 s (bands at 52 k-points) to 31 s (bands at 320 k-points) on 16 vCPUs (AMD EPYC), summing to 1.8 min.", "r²SCAN single point with band energies (42 atoms, 30 k-points, bands at 1 k-point): 12 s on 4 vCPUs (AMD EPYC).", "BoltzTraP2, band interpolation and Boltzmann transport (42 atoms, 10 bands, 557 irreducible k-points): 8 s on 4 vCPUs (AMD EPYC).", "Together these used 30 vCPU-minutes."]}}